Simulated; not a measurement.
{"formula": "K2CN2", "space_group": "C2/m", "property": "Seebeck coefficient against doping and temperature", "of": {"carriers": "electrons"}, "method": {"name": "Boltzmann equation at a constant relaxation time, on r²SCAN's bands with spin–orbit coupling", "program": "The DFT code and BoltzTraP2 26.3.1", "known_error": "In our only tests with gaps over 1 eV in r²SCAN, on three oxides and TiCoSb, whose gaps reach 2.2 eV, it fell short of all 14 measured coefficients, typically by a third."}, "notes": ["BoltzTraP2 interpolated the bands from 400 k-points that symmetry leaves distinct, and misses further points near the edges by about 1 meV.", "Each mass is that of one parabolic band with as many electrons and the same conductivity or Seebeck coefficient.", "The values without an axis are for grains of all orientations side by side. In so low a symmetry the axes are the conductivity's principal ones, which are found anew at each doping and temperature.", "While one sign of carrier conducts, the coefficient depends on how the relaxation time changes with energy, and not on its length. The second set of values has scattering in proportion to the density of states, which in doped crystals missed measurements by more, nearly always falling short, and sometimes had the wrong sign.", "The highest power factor is sought among the dopings of 10¹⁷ to 10²¹ per cm³ that give the coefficient the carriers' own sign, and leave the Fermi level within 0.5 eV of the gap.", "Doping only moves the Fermi level in the static crystal's bands, which is crude at 10²¹ per cm³. Phonon drag and polarons are left out, and whether the crystal can be so doped or so heated isn't calculated.", "The remaining notes are on the crystal's structure and ground state.", "The gap in r²SCAN is typically 20 to 30% too narrow, by our tests."], "caution": "The crystal's structure or ground state is in some doubt; see the notes after the results.", "values": {"net_doping_per_cm3": [1e+18, 1e+19, 1e+20, 1e+21], "seebeck_coefficient_microvolt_per_K": {"300 K": [-449, -255, -93, -22], "600 K": [-539, -342, -159, -44], "900 K": [-592, -394, -204, -65]}, "seebeck_coefficient_with_scattering_by_density_of_states_microvolt_per_K": {"300 K": [-400, -210, -65, -10], "600 K": [-491, -295, -120, -20], "900 K": [-543, -346, -160, -30]}, "seebeck_coefficient_by_axis_microvolt_per_K": {"best conducting": {"300 K": [-449, -256, -94, -24], "600 K": [-540, -343, -160, -48], "900 K": [-594, -397, -207, -71]}, "second": {"300 K": [-449, -255, -93, -22], "600 K": [-540, -343, -160, -44], "900 K": [-593, -395, -206, -65]}, "third": {"300 K": [-447, -254, -91, -19], "600 K": [-536, -339, -155, -37], "900 K": [-587, -389, -199, -55]}}, "conductivity_over_relaxation_time_1e18_per_ohm_m_s": {"300 K": [0.04, 0.4, 3.9, 35], "600 K": [0.039, 0.39, 3.9, 34], "900 K": [0.038, 0.38, 3.8, 34]}, "conductivity_over_relaxation_time_by_axis_1e18_per_ohm_m_s": {"best conducting": {"300 K": [0.047, 0.46, 4.6, 43], "600 K": [0.046, 0.46, 4.6, 43], "900 K": [0.046, 0.46, 4.5, 43]}, "second": {"300 K": [0.037, 0.37, 3.7, 33], "600 K": [0.037, 0.37, 3.6, 33], "900 K": [0.036, 0.36, 3.6, 33]}, "third": {"300 K": [0.036, 0.35, 3.4, 27], "600 K": [0.034, 0.34, 3.3, 27], "900 K": [0.033, 0.33, 3.2, 26]}}, "fermi_level_above_the_conduction_band_bottom_eV": {"300 K": [-0.07, 0.0, 0.1, 0.48], "600 K": [-0.19, -0.07, 0.08, 0.47], "900 K": [-0.34, -0.16, 0.05, 0.46]}, "conductivity_mass_in_electron_masses": {"300 K": [0.71, 0.71, 0.72, 0.81], "600 K": [0.72, 0.72, 0.73, 0.82], "900 K": [0.74, 0.74, 0.75, 0.83]}, "seebeck_mass_in_electron_masses": {"300 K": [0.71, 0.71, 0.71, 0.74], "600 K": [0.71, 0.71, 0.71, 0.74], "900 K": [0.71, 0.71, 0.72, 0.74]}, "highest_power_factor_over_relaxation_time_1e10_W_per_m_K2_s": {"300 K": 3.6, "600 K": 9.9, "900 K": 18}, "doping_at_that_power_factor_per_cm3": {"300 K": 5e+19, "600 K": 1e+20, "900 K": 3e+20}, "seebeck_coefficient_at_that_power_factor_microvolt_per_K": {"300 K": -129, "600 K": -132, "900 K": -136}, "gap_of_these_bands_eV": 3.87}, "structure": {"cell": {"a": 5.784, "b": 5.686, "c": 5.74, "beta": 108.41}, "sites": [["K", "4i", 0.3239, 0, 0.7127], ["C", "2a", 0, 0, 0], ["N", "4i", 0.1606, 0, 0.2021]], "relaxed_in": "r²SCAN", "starting_structure": "a calculated one from the Materials Project"}, "ground_state": {"method": "r²SCAN", "program": "dft", "energy_above_hull_meV_per_atom": 0, "magnetic_order": "none"}, "notes_on_the_results": {"notes": ["The bands have a gap of 3.87 eV, against a gap of 3.87 eV without spin–orbit coupling.", "Within 0.3 eV of their bottom, the conduction bands have minima at Γ (one valley).", "The remaining notes are on the crystal's structure and ground state.", "Learned potentials relaxed some other structures of this formula and put them higher, and DFT didn't calculate them, so one may still be lower."]}, "run_times": {"this_property": ["r²SCAN+SOC single point with band energies, 2 runs (5 atoms, 96 k-points): 8 s (bands at 138 k-points) and 9 s (bands at 262 k-points) on 16 vCPUs (AMD EPYC).", "r²SCAN+SOC single point with band energies (5 atoms, 96 k-points, bands at 32 k-points): 10 s on 4 vCPUs (AMD EPYC).", "BoltzTraP2, band interpolation and Boltzmann transport (5 atoms, 4 bands, 400 irreducible k-points): 10 s on 4 vCPUs (AMD EPYC).", "BoltzTraP2, band interpolation and search for valleys (5 atoms, 4 bands, 400 irreducible k-points): 7 s on 4 vCPUs (AMD EPYC).", "Together these used 6.3 vCPU-minutes."]}}